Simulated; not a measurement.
{"formula": "CeMnON", "space_group": "Pmc2_1", "property": "refractive index and optical absorption", "method": {"name": "r²SCAN by independent particles, moved to HSE06's gap, without excitons, local fields, phonons or spin–orbit coupling", "program": "dft"}, "notes": ["HSE06 can hold up moments and open a false gap in a compound that is really a metal, as many with one d electron or a mixed valence are.", "The remaining notes are on the crystal's structure and ground state.", "r²SCAN leaves the 4f electron of trivalent Ce at the Fermi level, which can make an insulator a metal. A partly filled 4f shell has several states in r²SCAN, and a calculation can end in one that is up to 0.1 eV per atom above the lowest.", "Beside the open 4f shell of trivalent Ce, Eu or Yb, the gap in r²SCAN usually opens at the 4f levels, and was 4 to 8 times too narrow in our tests on five oxides.", "r²SCAN can choose the wrong magnetic order, or give one to a crystal that really has none."], "caution": "Some of these results are doubtful; see the notes after them.", "values": {"refractive_index_at_589_nm": null, "onset_of_direct_absorption_at_1_per_μm_eV": null}, "structure": {"cell": {"a": 3.551, "b": 5.604, "c": 5.84}, "sites": [["Ce", "2a", 0, 0.2154, 0], ["Mn", "2b", 0.5, 0.2422, 0.4706], ["O", "2a", 0, 0.3908, 0.3864], ["N", "2b", 0.5, 0.0338, 0.7459]], "relaxed_in": "r²SCAN", "starting_structure": "a calculated one from the Open Quantum Materials Database"}, "ground_state": {"method": "r²SCAN", "program": "dft", "energy_above_hull_meV_per_atom": 243, "magnetic_order": "antiferromagnetic"}, "notes_on_the_results": {"notes": ["The unshifted direct gap is under 0.15 eV. The dipoles grow as one over that gap, and a shift doesn't shrink them, so the absorption near the edge can be far too high. So none of the figures in these notes is given as a value.", "Optical spectrum by independent particles, in the DFT code with r²SCAN, without excitons, local fields, phonons or spin–orbit coupling. Every transition is moved up by 1.26 eV, which makes the least direct gap 1.40 eV, as in HSE06. The band gap in HSE06 is 1.29 eV, and without phonons nothing is absorbed between the two.", "The transition across r²SCAN's least direct gap is forbidden or nearly so: its Kane energy 2|p|²/m is under 0.01 eV. No transition at that point up to 3.0 eV higher has a mean Kane energy of 1 eV.", "Averaged over polarisations, absorption reaches 1 per μm (10⁴ cm⁻¹) at 1.40 eV, which is 0.12 eV above the band gap of 1.29 eV, and 10 per μm at 1.67 eV. At 589 nm (2.10 eV) it is 17 per μm.", "Some polarisation reaches 1 per μm at 1.40 eV, and at 1.65 eV all of them do, a spread of 0.25 eV. By axis, it is first reached at 1.40 eV along a, 1.40 eV along b and 1.65 eV along c.", "Up to 8 eV, the mean ε₂, smoothed by 0.1 eV, has peaks of 11 at 1.8 eV and 7.4 at 4.1 eV.", "With the ions held, the mean permittivity is 8.97 in the static limit, for a long-wave index of 2.99 and a birefringence of 0.406. At 589 nm the mean refractive index is 2.59 (2.38 along a, 2.87 along b and 2.94 along c), with a birefringence of 0.538. That photon's energy lies above the direct gap, so the index there is the real part of a complex one, and can change fast with the wavelength. The mean index doesn't rise from 656 nm to 486, where it is 3.35 and 2.72, so it has no Abbe number.", "Sunlight (AM1.5G) offers 36.2 mA/cm² above the band gap of 1.29 eV, of which a film 500 nm thick on a mirror, with no reflection at its front, absorbs 31.9 by direct transitions. With only the radiative loss of a perfect absorber with that gap, the film's efficiency would be 29.0%.", "The shift exceeds the gap that it corrects, so the strength of the absorption near the edge is uncertain. In a magnet one shift for all transitions is crude, and those within an ion's own shell, which colour many such crystals, are missing. Its magnetic order, with its orbitals, has less symmetry than the given structure, and so adds to any difference between polarisations. Domains, or warmth, would average that part out. r²SCAN misplaces the f levels of Ce, so the transitions from or to them are unreliable.", "The order of its spins splits polarisations that the given structure makes alike, so the spread of the onsets is unsure, and the birefringence may owe something to that order."], "on_the_method": {"known_error": "Our tests don't cover a spectrum that fails its checks."}}, "run_times": {"this_property": ["HSE06 single point with band energies (16 atoms, 36 k-points, bands at 7 k-points, spin-polarised): 21 min on 16 vCPUs (AMD EPYC).", "r²SCAN single point with independent-particle optics, with its SCF unconverged, 2 runs (16 atoms, 360 k-points, 118 empty bands, spin-polarised): 3.0 to 6.3 min each on 16 vCPUs (AMD EPYC).", "r²SCAN single point with independent-particle optics (16 atoms, 360 k-points, 118 empty bands, k·p interpolation between the k-points, spin-polarised): 30 min on 32 vCPUs (Intel Xeon).", "r²SCAN single point with independent-particle optics (16 atoms, 360 k-points, 1 k-point for the optics, 87 empty bands, spin-polarised): 7.9 min on 16 vCPUs (AMD EPYC).", "Together these used 26 vCPU-hours."]}}